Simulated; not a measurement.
{"formula": "LiCaGe2", "space_group": "Pnma", "property": "electric field gradients and quadrupole couplings", "method": {"name": "r²SCAN", "program": "dft", "known_error": "In our tests on 74 crystals, 83 quadrupole couplings of various elements lay typically 10% from the measured ones, and within 25% four times in five, though small ones can be far off."}, "notes": ["The gradients are for atoms at rest. Vzz is the tensor's principal value of largest size. A coupling is the size of eQVzz/h, for the isotope's tabulated quadrupole moment Q (Stone, IAEA, INDC(NDS)-0833, 2021). A site's number counts its element's sites in the structure's order."], "caution": "Some of these results are doubtful; see the notes after them.", "structure": {"cell": {"a": 8.03, "b": 3.907, "c": 10.704}, "sites": [["Li", "4c", 0.0065, 0.25, 0.1112], ["Ca", "4c", 0.3681, 0.25, 0.8642], ["Ge", "4c", 0.2721, 0.25, 0.5637], ["Ge", "4c", 0.3383, 0.25, 0.1783]], "relaxed_in": "r²SCAN", "starting_structure": "a measured one from the Crystallography Open Database"}, "values": {"sites": {"Li": {"Vzz_1e21_V_per_m2": -0.06, "asymmetry": 0.79, "Vzz_axis": "towards a neighbouring Ge", "isotope": "7Li", "quadrupole_coupling_size_MHz": 0.054, "highest_NQR_line_MHz": 0.03}, "Ca": {"Vzz_1e21_V_per_m2": -1.78, "asymmetry": 0.98, "isotope": "43Ca", "quadrupole_coupling_size_MHz": 1.75, "highest_NQR_line_MHz": 0.336}, "Ge1": {"Vzz_1e21_V_per_m2": 2.71, "asymmetry": 0.35, "isotope": "73Ge", "quadrupole_coupling_size_MHz": 12.8, "highest_NQR_line_MHz": 2.12}, "Ge2": {"Vzz_1e21_V_per_m2": 3.49, "asymmetry": 0.79, "isotope": "73Ge", "quadrupole_coupling_size_MHz": 16.5, "highest_NQR_line_MHz": 2.61}}}, "ground_state": {"method": "r²SCAN", "program": "dft", "energy_above_hull_meV_per_atom": 0, "magnetic_order": "none"}, "notes_on_the_results": {"notes": ["At Ca, Ge1 and Ge2, a coarser mesh of k-points may change the gradient by up to a quarter, or by 0.04 × 10²¹ V/m² where it is small.", "Where the asymmetry is near 1, Vzz's sign and axis say little."]}, "run_times": {"this_property": ["r²SCAN single point with electric field gradients, 2 runs (16 atoms): 14 s (264 k-points) and 24 s (560 k-points) on 16 vCPUs (AMD EPYC)."]}}